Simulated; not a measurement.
{"formula": "EuZn2P2", "space_group": "P-3m1", "property": "relaxed structure and ground state", "method": {"name": "r²SCAN+D3", "program": "dft", "in_general": "The crystal is relaxed with density functional theory in a plane-wave PAW code, using r²SCAN+D3, with spin. That is r²SCAN, a meta-GGA functional, with the D3(BJ) correction for dispersion forces. DFT starts from a learned potential's guess (PET-MAD or PET-OMat) where that lies near the starting structure, and from the starting structure too where the guess goes far. A few collinear magnetic orders are tried wherever a moment survives, and the relaxation keeps the starting symmetry unless such an order lowers it. All this is at 0 K, for perfectly ordered crystals, without zero-point energy, spin–orbit coupling or a Hubbard U. D3 adds an attraction between pairs of atoms, whose strength goes by their elements and their numbers of neighbours. It is used with Becke–Johnson damping and without its three-body term. D4 has one, but its pair terms differ too, since they depend on charges and have other fitted numbers. In the binding between layers, chains or molecules, that difference outweighed the triples in about half of 38 crystals that we compared. For some elements the pairs' strength can change abruptly with the number of neighbours, which put steps of up to 75 meV per atom in the energies of their measured crystals as we scaled the cells. Such steps turned up with Cr, Mn, Fe, Co, Ni, Ge, Mo, Tc, Ru, Pd, In, Sn, W, Re, Tl and Pb, though seldom with some of them.", "caveats": ["r²SCAN can make the volume of a compound of divalent Eu 5% too small. It also binds trivalent Eu too weakly, by about 0.6 eV for each Eu atom beyond its usual error, in our test against measurement."]}, "notes": ["r²SCAN can make the volume of a compound of divalent Eu 5% too small. It also binds trivalent Eu too weakly, by about 0.6 eV for each Eu atom beyond its usual error, in our test against measurement."], "values": {"volume_Å3_per_atom": 19.26, "density_g_per_cm3": 5.94, "formation_energy_eV_per_atom": -0.874, "band_gap_eV": 0.0, "magnetic_order": "ferromagnetic", "net_spin_moment_μB_per_formula_unit": 7.0, "largest_atomic_spin_moment_μB": 6.78}, "structure": {"cell": {"a": 4.033, "c": 6.833}, "sites": [["Eu", "1a", 0, 0, 0], ["Zn", "2d", "1/3", "2/3", 0.3663], ["P", "2d", "1/3", "2/3", 0.7314]], "relaxed_in": "r²SCAN+D3", "starting_structure": "a calculated one from the Materials Project", "before_relaxation": {"space_group": "P-3m1", "cell": {"a": 4.064, "c": 6.911}, "sites": [["Eu", "1a", 0, 0, 0], ["Zn", "2d", "1/3", "2/3", 0.3659], ["P", "2d", "1/3", "2/3", 0.7298]]}}, "notes_on_the_results": {"notes": ["Relaxed EuZn₂P₂: space group P-3m1, 5 atoms in the primitive cell, 19.26 Å³ per atom, 5.94 g/cm³", "Neighbours: Eu has 6 P at 2.97 Å and 6 Zn at 3.42 Å [EuP₆ octahedron, angles 86 to 94°]. Zn has 4 P (3 at 2.42 and 1 at 2.49 Å), 3 Zn at 2.96 Å and 3 Eu at 3.42 Å [ZnP₄ tetrahedron, angles 106 to 113°]. P has 4 Zn (3 at 2.42 and 1 at 2.49 Å) and 3 Eu at 2.97 Å.", "Formation energy: −0.874 eV per atom, from distorted bcc Eu (space group Cmme, antiferromagnetic in r²SCAN+D3), hcp Zn (space group P6_3/mmc) and black P (space group Cmce; measured enthalpies usually start from red P or else from white P, which lies higher).", "Magnetism: ferromagnetic, with a net moment of 7.00 μB per formula unit (μ₀M = 0.847 T). The moments within atomic spheres, whose radii are about 0.4 of each atom's shortest bond and so grow with it, are Eu 6.78 μB.", "This is the lowest state found from seven collinear starts. On the structure relaxed from parallel spins, rougher runs with fewer k-points give the states these energies in meV per Eu, by the share of Eu–Eu pairs that are opposed: parallel, 0; none at 4.03 Å, all at 6.83 Å and none at 6.99 Å, +5.3; 1/3 at 4.03 Å, none at 6.83 Å and 2/3 at 6.99 Å, +18.0; 2/3 at 4.03 Å, none at 6.83 Å and 2/3 at 6.99 Å, +26. With the full k-points, and relaxed only where that promised a gain, the best other state lies 4.5 meV per Eu higher. The list leaves out further states, from +26 up.", "Band gap (r²SCAN+D3): none, as the valence and conduction bands overlap, by at least 0.34 eV. The density of states at the Fermi level, averaged over about 0.1 eV, is 0.14 per eV per atom. Its spin polarisation is 100%, in favour of the majority spin. It is a half-metal: the minority spin has a gap of 1.12 eV, with the Fermi level 0.95 eV above the gap's lower edge. But r²SCAN puts europium's filled 4f states too high, which often closes a gap, and makes what is said of the two spins unreliable. The electrons here nearly fill whole bands, so the real crystal may well be a semiconductor."], "on_the_method": {"caveats": ["The density of states at the Fermi level, averaged over about 0.1 eV, is 0.14 per eV per atom. Its spin polarisation is 100%, in favour of the majority spin. It is a half-metal: the minority spin has a gap of 1.12 eV, with the Fermi level 0.95 eV above the gap's lower edge. But r²SCAN puts europium's filled 4f states too high, which often closes a gap, and makes what is said of the two spins unreliable."]}}, "run_times": {"this_calculation": ["r²SCAN+D3 single point, 8 runs (spin-polarised): from 7 s (5 atoms, 144 k-points) to 14 s (5 atoms, 1,176 k-points) on 4 vCPUs (AMD EPYC), summing to 74 s.", "r²SCAN+D3 single point, 6 runs (spin-polarised): from 7 s (10 atoms, 288 k-points, light settings) to 22 s (20 atoms, 144 k-points, light settings) on 16 vCPUs, summing to 71 s.", "r²SCAN+D3 relaxation (5 atoms, 450 k-points, spin-polarised, 5 steps): 7 s on 16 vCPUs (AMD EPYC).", "r²SCAN+D3 single point with band energies, 2 runs (5 atoms, 1,176 k-points, spin-polarised): 10 s (bands at 274 k-points) and 13 s (bands at 916 k-points) on 16 vCPUs (AMD EPYC).", "r²SCAN+D3 single point with band energies, 2 runs (5 atoms, 1,176 k-points, spin-polarised): 15 s (bands at 26 k-points) and 15 s (bands at 1 k-point) on 4 vCPUs (AMD EPYC).", "s-dftd3, D3 dispersion energies at several volumes (5 atoms): 1 s on 4 vCPUs (AMD EPYC).", "Together these used 34 vCPU-minutes."]}}